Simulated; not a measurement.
{"formula": "Na2YPaTe4", "space_group": "P2/m", "property": "electric field gradients and quadrupole couplings", "method": {"name": "r²SCAN+rVV10", "program": "dft", "known_error": "In our tests on 74 crystals, none a known magnet or with a U, 83 quadrupole couplings lay typically 10% from the measured ones, but small ones can be far off, and in four salts with nearly degenerate d orbitals Fe's Mössbauer splittings were mostly 1.6 to 3 times too large."}, "notes": ["The gradients are for atoms at rest. Vzz is the tensor's principal value of largest size. A coupling is the size of eQVzz/h, for the isotope's tabulated quadrupole moment Q (Stone, IAEA, INDC(NDS)-0833, 2021). A site's number counts its element's sites in the structure's order.", "Spin–orbit coupling is left out, which can move the gradients at and beside Pa and Te. In our tests it moved some heavy elements' by next to nothing, and Bi's in Bi₂Se₃ by over half.", "The gradients are those of the magnetic state, whose order, uneven filling of the orbitals or slight distortion can give a site a gradient or an asymmetry that the structure's symmetry forbids. Where it makes a site's atoms differ, the largest is given. An NQR line leaves out the hyperfine field of that order, which would split it.", "The remaining notes are on the crystal's structure and ground state.", "Few compounds of Pa have been made, so a missing competing phase is likelier than usual.", "A partly filled 5f shell has several states in r²SCAN, and a calculation can end in one that is up to 0.1 eV per atom above the lowest, with another gap and another ranking of the magnetic orders. In our tests, r²SCAN's volumes for metals with moments on uranium, plutonium or americium ran from 6% too small to 15% too large.", "The ground state's moments on protactinium are the spins alone, without the orbital moments that spin–orbit coupling brings. The real moments on protactinium, and their order, may be quite different, and in many such metals they vanish.", "DFT can miss strong correlation in the 5f bands of protactinium, so the real states at the Fermi level may be quite different.", "r²SCAN+rVV10 can give a metal moments that are too large, or that the real one lacks, and can choose the wrong order."], "caution": "Some of these results are doubtful; see the notes after them.", "values": {"sites": {"Na1": {"Vzz_1e21_V_per_m2": -0.06, "asymmetry": 0.94, "Vzz_axis": "at 46° to its shortest bond (to Te)", "isotope": "23Na", "quadrupole_coupling_size_MHz": 0.158, "highest_NQR_line_MHz": 0.09}, "Na2": {"Vzz_1e21_V_per_m2": -0.07, "asymmetry": 0.5, "Vzz_axis": "at 48° to its shortest bond (to Te)", "isotope": "23Na", "quadrupole_coupling_size_MHz": 0.165, "highest_NQR_line_MHz": 0.086}, "Y": {"Vzz_1e21_V_per_m2": -0.5, "asymmetry": 0.58}, "Pa": {"Vzz_1e21_V_per_m2": null}, "Te1": {"Vzz_1e21_V_per_m2": -3.21, "asymmetry": 0.68}, "Te2": {"Vzz_1e21_V_per_m2": 4.33, "asymmetry": 0.32}}}, "structure": {"cell": {"a": 7.674, "b": 4.342, "c": 7.917, "beta": 108.14}, "sites": [["Na", "1a", 0, 0, 0], ["Na", "1e", 0.5, 0.5, 0], ["Y", "1f", 0, 0.5, 0.5], ["Pa", "1g", 0.5, 0, 0.5], ["Te", "2m", 0.2425, 0, 0.7384], ["Te", "2n", 0.2475, 0.5, 0.2572]], "relaxed_in": "r²SCAN+rVV10", "starting_structure": "a calculated one from the Alexandria database"}, "ground_state": {"method": "r²SCAN+rVV10", "program": "dft", "energy_above_hull_meV_per_atom": 23, "magnetic_order": "antiferromagnetic"}, "notes_on_the_results": {"notes": ["In 10²¹ V/m², Vzz comes out as +8.23 (asymmetry 0.35) at Pa. That isn't given as a value, since the f shell may be partly filled, and this calculation can't be relied on for which of its orbitals are filled.", "At Y, Te1 and Te2, a coarser mesh of k-points may change the gradient by up to a quarter, or by 0.04 × 10²¹ V/m² where it is small.", "Where the asymmetry is near 1, Vzz's sign and axis say little.", "The remaining notes are on the crystal's structure and ground state.", "Spin–orbit coupling takes the ground state's density of states at the Fermi level from 0.25 to 0.32 per eV per atom."]}, "run_times": {"this_property": ["r²SCAN+rVV10 single point with electric field gradients, 2 runs (16 atoms, spin-polarised): 2.0 min (210 k-points) and 9.8 min (384 k-points) on 16 vCPUs."]}}